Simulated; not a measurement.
{"formula": "SrS2", "space_group": "I4/mcm", "property": "effective masses", "method": {"name": "r²SCAN without spin–orbit coupling or phonons, as the bare bands' conductivity masses, averaged over each edge's carriers at 300 K", "program": "Our DFT code and BoltzTraP2 26.3.1", "known_error": "In our tests against HSE06 with spin–orbit coupling, r²SCAN's mean masses were 8% off for the electrons of 12 semiconductors and 13% off for the holes of nine, which were mostly too light."}, "notes": ["A carrier's mass is the harmonic mean over directions.", "The distance to the next band is the least at one k-point, among the states within 0.1 eV of the edge.", "Coordinates of k are in the reciprocal axes of the conventional cell.", "The remaining notes are on the crystal's structure and ground state.", "The measured crystal that matches it was made under high pressure, and may be only metastable at normal pressure.", "The gap in r²SCAN is typically 20 to 30% too narrow, by our tests."], "caution": "The crystal's structure or ground state is in some doubt; see the notes after the results.", "values": {"electron_mass_mₑ": 0.57, "electron_masses_by_direction_mₑ": {"in the ab plane": 0.43, "along c": 1.7}, "electron_density_of_states_mass_mₑ": 2.1, "effective_density_of_conduction_states_at_300_K_per_cm3": 7.5e+19, "conduction_bottom_at": "near k = (0.28, 0.28, 0)", "distance_to_the_next_conduction_band_eV": 0.53, "hole_mass_mₑ": 0.56, "hole_masses_by_direction_mₑ": {"in the ab plane": 0.4, "along c": 2.5}, "hole_density_of_states_mass_mₑ": 0.71, "effective_density_of_valence_states_at_300_K_per_cm3": 1.5e+19, "valence_top_at": "zone-boundary point k = (0, 0, 1)", "distance_to_the_next_valence_band_eV": 1.09}, "structure": {"cell": {"a": 6.128, "c": 7.682}, "sites": [["Sr", "4a", 0, 0, 0.25], ["S", "8h", 0.1219, 0.6219, 0]], "relaxed_in": "r²SCAN", "starting_structure": "a measured one from the Crystallography Open Database"}, "ground_state": {"method": "r²SCAN", "program": "our DFT code", "energy_above_hull_meV_per_atom": 22, "magnetic_order": "none"}, "notes_on_the_results": {"notes": ["The remaining notes are on the crystal's structure and ground state.", "Only estimates put some other structures of this formula higher, so one may still be lower. They rest partly on a stored DFT result in ABINIT's r²SCAN, shifted by a fit to the scale of our DFT code's r²SCAN, and partly on a structure that a learned potential relaxed, and DFT didn't."]}, "run_times": {"this_property": ["Our DFT code, r²SCAN single point with band energies, 5 runs (6 atoms, 75 k-points): from 2 s (bands at 40 k-points) to 18 s (bands at 263 k-points) on 4 vCPUs, summing to 46 s.", "Our DFT code, r²SCAN single point with band energies, 2 runs (6 atoms, 75 k-points, bands at 320 k-points): 4 to 5 s each on 16 vCPUs (AMD EPYC).", "BoltzTraP2, band interpolation and Boltzmann transport (6 atoms, 3 bands, 752 irreducible k-points): 20 s on 4 vCPUs (Intel Xeon).", "Together these used 6.8 vCPU-minutes."]}}